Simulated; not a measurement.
{"formula": "Ba5Ru2O9(O2)", "space_group": "C2/c", "property": "surface energy and band edges", "of": {"face": "(1 1 0)", "termination": "Ba (out of Ba3Ru2), with O at 0.20 Å, half a plane of O at 0.86 Å, 2 O at 0.96 Å, Ba2Ru2 (out of Ba3Ru2) at 1.71 Å and 2 O at 2.49 Å beneath it as cut"}, "method": {"name": "r²SCAN on a slab, with HSE06 for the band edges that are marked so", "program": "dft", "known_error": "Magnets with a gap are untested, and on ten faces of other crystals ionisation energies were on average 0.8 eV too low in r²SCAN and 0.4 eV off in HSE06, and up to 1.7 and 1.1 too low."}, "notes": ["The slab was started in the crystal's magnetic order, and no other was tried at the face.", "The band edges are the crystal's own, and leave out the face's states in the gap.", "The moments are sizes, for each element's outermost atoms, however deep those lie. Each is within a sphere whose radius is about 0.4 of its atom's shortest bond, so a change in that bond at the face changes the value by that alone.", "The cut isn't flat, but goes round some atoms.", "The cut breaks 29.7 Ba–O (2.59 to 3.18 Å) bonds per nm², for the two new faces together.", "The slab's atoms weren't shaken in DFT, so any distortion that orders the orbitals at the face may have been missed. In our tests with a U on six faces whose ions have a choice of orbitals, shaking lowered two surface energies, by 12 and 23%.", "The slab is bare and stoichiometric. A learned potential (PET-OMat) chose its cut and starting positions, from which r²SCAN relaxed it, with its middle held. A reconstruction may have been missed.", "The remaining notes are on the crystal's structure and ground state.", "r²SCAN can choose the wrong magnetic order, or give one to a crystal that really has none."], "caution": "Some of these results are doubtful; see the notes after them.", "structure": {"cell": {"a": 5.981, "b": 10.311, "c": 18.094, "beta": 91}, "sites": [["Ba", "4e", 0, 0.1645, 0.25], ["Ba", "8f", 0.001, 0.4995, 0.1387], ["Ba", "8f", 0.0061, 0.165, 0.4833], ["Ru", "8f", 0.0051, 0.1677, 0.6739], ["O", "4e", 0, 0.6837, 0.25], ["O", "8f", 0.0091, 0.011, 0.6206], ["O", "8f", 0.1073, 0.4637, 0.5001], ["O", "8f", 0.2209, 0.2435, 0.8872], ["O", "8f", 0.2214, 0.0955, 0.7526], ["O", "8f", 0.2413, 0.2445, 0.6219]], "relaxed_in": "r²SCAN", "starting_structure": "a calculated one from the Alexandria database", "slab": {"atoms": 144, "thickness_A": 20.7, "surface_cell": {"a": 5.96, "b": 18.09, "gamma": 89.5}}}, "values": {"surface_energy_J_per_m2": 0.78, "ionisation_energy_eV": 3.37, "electron_affinity_eV": 1.91, "ionisation_energy_hse06_eV": 4.29, "electron_affinity_hse06_eV": 1.57, "gap_at_face_eV": 1.06, "filled_surface_states_above_valence_top_eV": 0.22, "empty_surface_states_below_conduction_bottom_eV": 0.17, "tensile_surface_stress_averaged_over_directions_N_per_m": 0.4, "outer_atoms_move_out_from_slab_middle_A": {"Ba": -0.33}, "moment_within_spheres_of_topmost_atoms_μB": {"Ru": 1.36}, "their_moment_within_spheres_in_the_crystal_μB": {"Ru": 1.42}}, "ground_state": {"method": "r²SCAN", "program": "dft", "energy_above_hull_meV_per_atom": 0, "magnetic_order": "antiferromagnetic"}, "notes_on_the_results": {"notes": ["Another cut of this face, which the learned potential puts about as low or lower, wasn't calculated to the end or failed a check.", "The remaining notes are on the crystal's structure and ground state.", "Without a U, the gap in r²SCAN of a compound with moments on an open d shell can be several times too narrow.", "The ground state leaves out spin–orbit coupling, which is strong on Ru, and can change or remove the moments, and with them the order and any gap."]}, "run_times": {"this_property": ["The learned potential PET-OMat, first guess at the structure, which DFT may not use (72 atoms): 15 s on 4 vCPUs (AMD EPYC).", "The learned potential PET-OMat, screening and relaxations of candidate slabs, 5 runs: from 9 s (at most 96 atoms) to 8.3 min (at most 200 atoms, 4 faces) on 16 vCPUs (AMD EPYC), summing to 20 min.", "r²SCAN relaxation in a fixed cell, 7 runs (spin-polarised, cell with vacuum): from 97 s (72 atoms, 3 k-points, 8 steps) to 4.7 min (216 atoms, 2 k-points, 6 steps) on 16 vCPUs (AMD EPYC), summing to 21 min.", "r²SCAN single point, 14 runs (spin-polarised): from 38 s (72 atoms, 20 k-points) to 6.0 min (216 atoms, 4 k-points, cell with vacuum) on 16 vCPUs (AMD EPYC), summing to 32 min.", "r²SCAN single point with band energies, 4 runs (spin-polarised): from 17 s (72 atoms, 6 k-points, bands at 1 k-point) to 14 min (144 atoms, 8 k-points, bands at 14 k-points, cell with vacuum) on 16 vCPUs (AMD EPYC), summing to 38 min.", "HSE06 single point with band energies (72 atoms, 6 k-points, bands at 3 k-points, spin-polarised): 2.2 min on 32 vCPUs (AMD EPYC).", "HSE06 single point, 3 runs (spin-polarised, cell with vacuum): from 5.2 min (72 atoms, 3 k-points) to 15 min (144 atoms, 2 k-points) on 16 vCPUs (AMD EPYC), summing to 26 min.", "Together these used 38 vCPU-hours.", "These runs were for 4 cuts of its faces together."]}}